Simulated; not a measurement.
{"formula": "Ba4ZrN4", "space_group": "P-1", "property": "surface energy and band edges", "of": {"face": "(0 0 1)", "termination": "Ba, with BaN2 at 0.57 Å beneath it as cut"}, "method": {"name": "r²SCAN on a slab, with HSE06 for the band edges that are marked so", "program": "dft", "known_error": "In our tests on ten faces, ionisation energies were on average 0.4 eV off in HSE06 and 0.8 in r²SCAN, and up to 1.1 and 1.7 too low (MgO), and seven faces' affinities 0.3 and 0.4 eV off on average, and up to 0.9 and 1.2; the surface energy is untested."}, "notes": ["The band edges are the crystal's own, and leave out the face's states in the gap.", "The cut breaks 18.6 Ba–N (2.72 to 2.89 Å) bonds per nm², for the two new faces together.", "The slab is bare and stoichiometric. A learned potential (PET-OMat) chose its cut and starting positions, from which r²SCAN relaxed it, with its middle held. A reconstruction may have been missed.", "The remaining notes are on the crystal's structure and ground state.", "The gap in r²SCAN is typically 20 to 30% too narrow, by our tests."], "caution": "Some of these results are doubtful; see the notes after them.", "values": {"surface_energy_J_per_m2": 0.68, "ionisation_energy_eV": 1.08, "electron_affinity_eV": -0.22, "ionisation_energy_hse06_eV": 1.29, "electron_affinity_hse06_eV": -0.55, "gap_at_face_eV": 0.13, "empty_surface_states_below_conduction_bottom_eV": 1.18, "tensile_surface_stress_averaged_over_directions_N_per_m": 0.7, "outer_atoms_move_out_from_slab_middle_A": {"Ba": 0.0}}, "structure": {"cell": {"a": 6.857, "b": 6.87, "c": 9.99, "alpha": 71.71, "beta": 78.7, "gamma": 65.79}, "sites": [["Ba", "2i", 0.2152, 0.4766, 0.118], ["Ba", "2i", 0.2367, 0.9204, 0.3378], ["Ba", "2i", 0.2453, 0.2618, 0.5351], ["Ba", "2i", 0.2824, 0.008, 0.9368], ["Zr", "2i", 0.2801, 0.6578, 0.7419], ["N", "2i", 0.0366, 0.8265, 0.8725], ["N", "2i", 0.1114, 0.6786, 0.5785], ["N", "2i", 0.4486, 0.3462, 0.8746], ["N", "2i", 0.487, 0.832, 0.6858]], "relaxed_in": "r²SCAN", "starting_structure": "a calculated one from the Materials Project", "slab": {"atoms": 54, "thickness_A": 28.4, "surface_cell": {"a": 6.86, "b": 6.87, "gamma": 65.8}}}, "ground_state": {"method": "r²SCAN", "program": "dft", "energy_above_hull_meV_per_atom": 20, "magnetic_order": "none"}, "notes_on_the_results": {"notes": ["The ionisation energy lies outside the usual range, so it may be wrong.", "Relaxing moves N atoms by up to 1.7 Å, so the values are of a face that has rearranged, and may no longer end as it was cut.", "The lowest of the face's empty states lies only 0.96 eV under the vacuum level, and so may reach well outside the face."]}, "run_times": {"this_property": ["The learned potential PET-OMat, first guess at the structure, which DFT may not use (18 atoms): 9 s on 4 vCPUs (Intel Xeon).", "The learned potential PET-OMat, screening and relaxations of candidate slabs, 3 runs (at most 128 atoms): from 67 s (1 face) to 8.5 min (20 faces) on 16 vCPUs (Intel Xeon), summing to 12 min.", "r²SCAN relaxation in a fixed cell (36 atoms, 6 k-points, cell with vacuum, 6 steps): 43 s on 4 vCPUs (Intel Xeon 6975P-C).", "r²SCAN single point, 2 runs: 25 s (18 atoms, 90 k-points) and 72 s (36 atoms, 15 k-points, cell with vacuum) on 4 vCPUs (Intel Xeon).", "r²SCAN relaxation in a fixed cell, 7 runs (cell with vacuum): from 42 s (54 atoms, 12 k-points, 6 steps) to 1.8 min (126 atoms, 4 k-points, 7 steps) on 16 vCPUs, summing to 9.2 min.", "r²SCAN single point, 13 runs: from 10 s (36 atoms, 6 k-points, cell with vacuum) to 92 s (126 atoms, 6 k-points, cell with vacuum) on 16 vCPUs, summing to 9.7 min.", "r²SCAN single point with band energies, 5 runs: from 8 s (18 atoms, 48 k-points, bands at 1 k-point) to 5.9 min (126 atoms, 6 k-points, bands at 14 k-points, cell with vacuum) on 16 vCPUs, summing to 12 min.", "r²SCAN single point with band energies (18 atoms, 18 k-points, bands at 1 k-point): 10 s on 4 vCPUs (AMD EPYC).", "HSE06 single point with band energies (18 atoms, 48 k-points, bands at 2 k-points): 21 s on 32 vCPUs (AMD EPYC).", "HSE06 single point, 4 runs (cell with vacuum): from 67 s (36 atoms, 9 k-points) to 7.7 min (90 atoms, 4 k-points) on 16 vCPUs (AMD EPYC), summing to 16 min.", "Together these used 16 vCPU-hours.", "These runs were for 4 cuts of its faces together."]}}